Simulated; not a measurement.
{"formula": "PtAu5", "space_group": "C2/m", "property": "Mössbauer parameters", "of": {"nucleus": "197Au"}, "method": {"name": "r²SCAN", "program": "dft", "known_error": "Those of linear gold(I) were 11 to 38% too small, and those of square-planar gold(III) up to 1.9 mm/s off, most of all where the measured one is near zero."}, "notes": ["Spin–orbit coupling is left out, which can move the gradients at and beside Pt and Au. In our tests it moved some heavy elements' by next to nothing, and Bi's in Bi₂Se₃ by over half."], "caution": "Some of these results are doubtful; see the notes after them.", "structure": {"cell": {"a": 9.529, "b": 2.949, "c": 8.059, "beta": 114.95}, "sites": [["Pt", "2a", 0, 0, 0], ["Au", "2c", 0, 0, 0.5], ["Au", "4i", 0.3323, 0, 0.6708], ["Au", "4i", 0.3362, 0, 0.1637]], "relaxed_in": "r²SCAN", "starting_structure": "a calculated one from the Alexandria database"}, "values": {"sites": {"Au1": {"isomer_shift_mm_per_s": null, "quadrupole_splitting_mm_per_s": -0.19, "Vzz_1e21_V_per_m2": -1.78, "asymmetry": 0.02, "Vzz_axis": "towards a neighbouring Au"}, "Au2": {"isomer_shift_mm_per_s": null, "quadrupole_splitting_mm_per_s": -0.41, "Vzz_1e21_V_per_m2": -3.8, "asymmetry": 0.36, "Vzz_axis": "at 32° to its shortest bond (to Pt)"}, "Au3": {"isomer_shift_mm_per_s": null, "quadrupole_splitting_mm_per_s": -0.47, "Vzz_1e21_V_per_m2": -4.45, "asymmetry": 0.14, "Vzz_axis": "at 36° to its shortest bond (to Pt)"}}}, "ground_state": {"method": "r²SCAN", "program": "dft", "energy_above_hull_meV_per_atom": 11, "magnetic_order": "none"}, "notes_on_the_results": {"notes": ["The parameters are for atoms at rest. Velocities are for the γ ray of 77.3 keV. The splitting has the sign of eQVzz, for the ground level's tabulated quadrupole moment Q of +547 mb (Stone, IAEA, INDC(NDS)-0833, 2021). A site's number counts its element's sites in the structure's order.", "At Au1 the isomer shift comes out as −0.98 mm/s.", "At Au1, a coarser mesh of k-points changes the quadrupole splitting by 0.02 mm/s.", "At Au2 the isomer shift comes out as −0.78 mm/s.", "At Au3 the isomer shift comes out as −0.85 mm/s.", "By Löwdin's projections in the DFT code, Au1's d orbitals hold 9.78 electrons, and dxy + dx²−y² − (dxz + dyz)/2 − dz² is +0.01, with z along the axis of Vzz; Au2's d orbitals hold 9.75 electrons, and dxy + dx²−y² − (dxz + dyz)/2 − dz² is +0.01, with z along the axis of Vzz; Au3's d orbitals hold 9.75 electrons, and dxy + dx²−y² − (dxz + dyz)/2 − dz² is +0.01, with z along the axis of Vzz. These counts move charge from anions to cations, so they compare only between sites with like neighbours, and to about 0.03 electron. A positive imbalance makes Vzz more positive, but uneven p orbitals, which aren't counted, often outweigh it.", "The isomer shift is against a source in Pt, from the density at the nucleus by a straight line that is fitted to the measured shifts of 12 sites. It misses those by nearly a fifth of their range, so the shift isn't given as a value."]}, "run_times": {"this_property": ["r²SCAN single point with electric field gradients (6 atoms, 3,780 k-points): 36 s on 16 vCPUs (Intel Xeon).", "r²SCAN single point with electric field gradients on a coarser k-mesh as a check (6 atoms, 2,100 k-points): 52 s on 4 vCPUs (Intel Xeon).", "r²SCAN single point (6 atoms, 972 k-points): 39 s on 4 vCPUs (AMD EPYC).", "Together these used 16 vCPU-minutes."]}}